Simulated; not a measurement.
{"formula": "TiNbO4", "space_group": "I4_1md", "property": "orbital make-up of the electronic states", "method": {"name": "r²SCAN+U (U = 1.4 eV on Ti), with Löwdin's projections of the states", "program": "our DFT code", "known_error": "In our tests on eleven compounds of Cr to Ni, VASP's U, which acts on other orbitals than our DFT code's, gave the d states 1 to 9 points more of the valence edge, in one made the lowest empty state another band's, and moved the d states' centre up by up to 0.4 eV and the anion's p down by up to 0.6 in the five where those were compared, while another choice of orbitals often changes a share by 10 to 60% of itself."}, "notes": ["Our DFT code projects the states on free atoms' orbitals, made orthogonal by Löwdin's method, and our own script averages over energy, so counts and shares are approximate.", "A shell's centre is the mean energy of the middle 80% of its filled states, over all its element's atoms, and its marks are the means around their 10% and 90% points. Its count includes its share of the bonds, so a formally empty shell has one too.", "What a shell has below the lowest energy that is counted, as in the 2s bands of N, O and F, is left out, so its count can be short.", "Energies are from the valence-band top, and states are counted down to −12 eV. A shell may have gaps between its marks, so its centre is a mean and needn't be a level. Weight in a distant band can pull a mark far out, and the centre too.", "The U lowers the filled states of the shell that it acts on and raises the empty ones, so these figures depend on its size.", "The shares of the highest filled and the lowest empty state are means over any states that are degenerate with them. Those within 0.3 eV can differ, since a flatter band nearby can outweigh that state.", "The rest of the states lies in shells that aren't named, such as most elements' outer s, or in no orbital, as between the atoms. Most metals' empty p shells aren't projected on, so their neighbours' counts and shares take in part of that weight.", "The remaining notes are on the crystal's structure and ground state.", "r²SCAN+U can choose the wrong magnetic order, or give one to a crystal that really has none.", "A U can give moments to a compound with one d electron that really has none, as it does the metal SrVO₃, and VO₂, whose ions really pair."], "caution": "The crystal's structure or ground state is in some doubt; see the notes after the results.", "structure": {"cell": {"a": 6.679, "c": 6.141}, "sites": [["Ti", "4a", 0, 0, 0], ["Nb", "4a", 0, 0, 0.4875], ["O", "8b", 0, 0.1983, 0.7401], ["O", "8b", 0, 0.203, 0.2629]], "relaxed_in": "r²SCAN+U (U = 1.4 eV on Ti)", "starting_structure": "a guess, made by putting other elements into another crystal's structure, and relaxing or resizing it with learned potentials"}, "values": {"filled_shells": {"Ti 3d": {"electrons_per_atom": 2.1, "centre_eV": -3.33, "lower_mark_eV": -6.7, "upper_mark_eV": -0.1}, "Nb 4d": {"electrons_per_atom": 2.5, "centre_eV": -6.18, "lower_mark_eV": -7.4, "upper_mark_eV": -3.9}, "O 2p": {"electrons_per_atom": 4.9, "centre_eV": -4.83, "lower_mark_eV": -7.0, "upper_mark_eV": -3.1}}, "shares_within_0.3_eV_of_the_valence_band_top_percent": {"Ti 3d": 79, "O 2p": 13, "Nb 4d": 6, "the rest": 2}, "shares_within_0.3_eV_of_the_conduction_band_bottom_percent": {"Nb 4d": 69, "Ti 3d": 18, "O 2p": 11, "the rest": 2}, "shares_of_the_highest_filled_state_percent": {"Ti 3d": 78, "O 2p": 15, "Nb 4d": 4, "the rest": 2}, "shares_of_the_lowest_empty_state_percent": {"Nb 4d": 62, "Ti 3d": 28, "O 2p": 8, "the rest": 2}}, "ground_state": {"method": "r²SCAN+U", "program": "our DFT code", "energy_above_hull_meV_per_atom": 0, "magnetic_order": "antiferromagnetic"}, "notes_on_the_results": {"notes": ["The remaining notes are on the crystal's structure and ground state.", "The electrons with a U may settle in several states, and this is the lowest that a search found in this cell."]}, "run_times": {"this_property": ["Our DFT code, r²SCAN+U single point with density of states (24 atoms, 144 k-points, 726-point k-mesh for the density of states, spin-polarised): 4.9 min on 16 vCPUs (Intel Xeon)."]}}